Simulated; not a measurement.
{"formula": "C30H30CoF6N6O2", "space_group": "P-1", "property": "orbital make-up of the electronic states", "method": {"name": "r²SCAN+rVV10, with Löwdin's projections of the states", "program": "our DFT code", "known_error": "In our tests on 61 crystals, our DFT code and VASP agreed within 0.05 eV on a centre and 1 point on a share nine times in ten, but another choice of orbitals often changes a share by 10 to 60% of itself, and typically moves a centre by 0.1 eV, or by 0.3 for an early metal's d and 0.7 for a metal's p."}, "notes": ["Our DFT code projects the states on free atoms' orbitals, made orthogonal by Löwdin's method, and our own script averages over energy, so counts and shares are approximate.", "A shell's centre is the mean energy of the middle 80% of its filled states, over all its element's atoms, and its marks are the means around their 10% and 90% points. Its count includes its share of the bonds, so a formally empty shell has one too.", "Energies are from the valence-band top, and states are counted down to −12 eV. A shell may have gaps between its marks, so its centre is a mean and needn't be a level. Weight in a distant band can pull a mark far out, and the centre too.", "The shares of the highest filled and the lowest empty state are means over any states that are degenerate with them. Those within 0.3 eV can differ, since a flatter band nearby can outweigh that state.", "The rest of the states lies in shells that aren't named, such as most elements' outer s, or in no orbital, as between the atoms. Most metals' empty p shells aren't projected on, so their neighbours' counts and shares take in part of that weight.", "The remaining notes are on the crystal's structure and ground state.", "Without a U, the gap in r²SCAN+rVV10 of a compound with moments on an open d shell can be several times too narrow.", "r²SCAN+rVV10 can choose the wrong magnetic order, or give one to a crystal that really has none."], "caution": "Some of these results are doubtful; see the notes after them.", "structure": {"cell": {"a": 8.199, "b": 9.026, "c": 10.782, "alpha": 72.71, "beta": 69.93, "gamma": 81.97}, "sites": [["N", "2i", 0.1047, 0.2249, 0.9527], ["N", "2i", 0.2175, 0.9362, 0.845], ["N", "2i", 0.3652, 0.2264, 0.4419], ["H", "2i", 0.0719, 0.5369, 0.279], ["H", "2i", 0.066, 0.918, 0.733], ["H", "2i", 0.1115, 0.5962, 0.7617], ["H", "2i", 0.1053, 0.296, 0.5073], ["H", "2i", 0.141, 0.1173, 0.4635], ["H", "2i", 0.1859, 0.2949, 0.3328], ["H", "2i", 0.24, 0.1302, 0.0874], ["H", "2i", 0.2735, 0.3226, 0.6072], ["H", "2i", 0.3094, 0.6158, 0.8855], ["H", "2i", 0.3032, 0.8273, 0.5561], ["H", "2i", 0.3766, 0.3746, 0.0542], ["H", "2i", 0.3951, 0.9551, 0.9355], ["H", "2i", 0.3501, 0.1245, 0.2352], ["H", "2i", 0.434, 0.1721, 0.6229], ["H", "2i", 0.4939, 0.3578, 0.5089], ["Co", "1a", 0, 0, 0], ["C", "2i", 0.0495, 0.6474, 0.2113], ["C", "2i", 0.0673, 0.3541, 0.8615], ["C", "2i", 0.1332, 0.7709, 0.2063], ["C", "2i", 0.1436, 0.4955, 0.8354], ["C", "2i", 0.1977, 0.9027, 0.7377], ["C", "2i", 0.2142, 0.2376, 0.0172], ["C", "2i", 0.2519, 0.742, 0.2939], ["C", "2i", 0.1905, 0.2334, 0.4358], ["C", "2i", 0.2537, 0.5063, 0.9038], ["C", "2i", 0.2899, 0.3735, 0.998], ["C", "2i", 0.3309, 0.852, 0.6387], ["C", "2i", 0.3803, 0.9247, 0.85], ["C", "2i", 0.3938, 0.2716, 0.5511], ["C", "2i", 0.5013, 0.8326, 0.6471], ["C", "2i", 0.5229, 0.8774, 0.7552], ["O", "2i", 0.1296, 0.9134, 0.1382], ["F", "2i", 0.2047, 0.8383, 0.3774], ["F", "2i", 0.2532, 0.5966, 0.376], ["F", "2i", 0.4176, 0.7721, 0.2156]], "relaxed_in": "r²SCAN+rVV10", "starting_structure": "a measured one from the Crystallography Open Database"}, "values": {"filled_shells": {"N 2p": {"electrons_per_atom": 3.2, "centre_eV": -5.3, "lower_mark_eV": -8.9, "upper_mark_eV": -1.5}, "H 1s": {"electrons_per_atom": 0.6, "centre_eV": -6.77, "lower_mark_eV": -9.7, "upper_mark_eV": -4.4}, "Co 3d": {"electrons_per_atom": 7.2, "centre_eV": -1.82, "lower_mark_eV": -4.8, "upper_mark_eV": 0.0}, "C 2p": {"electrons_per_atom": 2.5, "centre_eV": -6.2, "lower_mark_eV": -9.9, "upper_mark_eV": -2.6}, "O 2p": {"electrons_per_atom": 4.7, "centre_eV": -4.8, "lower_mark_eV": -8.6, "upper_mark_eV": -1.4}, "F 2p": {"electrons_per_atom": 5.0, "centre_eV": -7.59, "lower_mark_eV": -11.0, "upper_mark_eV": -5.8}}, "shares_within_0.3_eV_of_the_valence_band_top_percent": {"Co 3d": 87, "C 2p": 7, "O 2p": 3, "N 2p": 2, "the rest": 1}, "shares_within_0.3_eV_of_the_conduction_band_bottom_percent": {"Co 3d": 77, "C 2p": 17, "N 2p": 2, "O 2p": 1, "H 1s": 1, "the rest": 2}, "shares_of_the_highest_filled_state_percent": {"Co 3d": 89, "O 2p": 4, "C 2p": 4, "N 2p": 1, "the rest": 1}, "shares_of_the_lowest_empty_state_percent": {"Co 3d": 75, "C 2p": 19, "N 2p": 3, "H 1s": 1, "the rest": 2}, "other_spins_edge_below_the_valence_band_top_eV": 0.33, "other_spins_edge_above_the_conduction_band_bottom_eV": 0.53, "top_and_bottom_have_opposite_spins": false}, "ground_state": {"method": "r²SCAN+rVV10", "program": "our DFT code", "energy_above_hull_meV_per_atom": 278, "magnetic_order": "ferromagnetic", "kind_of_order_is_decided_in_this_method": false}, "notes_on_the_results": {"notes": ["What a shell has below the lowest energy that is counted, as in the 2s bands of N, O and F, is left out, so its count can be short. That limit may run through a band here, so the marks and centres of F 2p may depend on it.", "The remaining notes are on the crystal's structure and ground state.", "The crystal's relaxation moved far from the starting structure.", "Its volume ends 9% smaller and its cell's a ends 7% shorter than in the measured structure from which it began. The calculation leaves out thermal and zero-point expansion.", "The magnetic order is undecided, since the lowest states are too close to rank with confidence. The spins lie 8.2 Å or more apart and hardly couple, so they would be paramagnetic at all but the lowest temperatures."]}, "run_times": {"this_property": ["Our DFT code, r²SCAN+rVV10 single point with density of states (75 atoms, 36 k-points, 336-point k-mesh for the density of states, spin-polarised): 5.8 min on 16 vCPUs (AMD EPYC)."]}}